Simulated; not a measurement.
{"formula": "K3UV2Se6", "space_group": "C2/m", "property": "magnetic ground state among collinear orders", "method": {"name": "r²SCAN+rVV10", "program": "dft", "known_error": "On compounds of Ce, Yb and the actinides in our tests, it told rightly whether a magnet has a net moment or is an antiferromagnet in 29 of 41, and gave moments to 30 of 43 that have no magnetic order. Its competing phases and elements may have used any of our builds. Put on one zero, their energies agreed within 0.13 meV per atom in nine of ten, but about one magnetic run in fifty ended in another state."}, "notes": ["The moments are spins alone, and a site's is that within a sphere whose radius is about 0.4 of its atom's shortest bond.", "A label such as Se1 counts that element's sites, in the structure's order.", "The values with spin–orbit coupling rest on a further run, with no atom moved and the spins started along c. All the others leave it out. A small change in an actinide's spin doesn't show that the coupling matters little.", "A partly filled 5f shell has several states in r²SCAN, and a calculation can end in one that is up to 0.1 eV per atom above the lowest, with another gap and another ranking of the magnetic orders.", "The moments on uranium are the spins alone, without the orbital moment, which opposes the spin and is usually as large or larger. The real moments on uranium, and their order, may be quite different, or they may vanish.", "r²SCAN puts the filled 5f levels of uranium too high and the empty ones too low, so the real gap may be much wider than r²SCAN's."], "caution": "Some of these results are doubtful; see the notes after them.", "structure": {"cell": {"a": 6.821, "b": 11.811, "c": 7.878, "beta": 106.83}, "sites": [["K", "2a", 0, 0, 0], ["K", "4g", 0, 0.3367, 0], ["U", "2d", 0, 0.5, 0.5], ["V", "4h", 0, 0.1669, 0.5], ["Se", "4i", 0.2144, 0, 0.6944], ["Se", "8j", 0.2404, 0.3249, 0.6956]], "relaxed_in": "r²SCAN+rVV10", "starting_structure": "a calculated one from the Alexandria database"}, "values": {"magnetic_order": "ferromagnetic", "kind_of_order_is_decided_in_this_method": false, "net_moment_μB_per_formula_unit": 7.0, "magnetisation_T": 0.27, "site_moments_μB": {"U": 1.91, "V": 2.33, "Se1": -0.08, "Se2": -0.08}, "with_spin_orbit": {"sizes_of_spin_moments_μB": {"U": 1.74, "V": 2.34}, "net_spin_moment_μB_per_formula_unit": 6.91}, "without_it_on_the_same_k_points": {"sizes_of_spin_moments_μB": {"U": 1.91, "V": 2.33}, "net_spin_moment_μB_per_formula_unit": 7.0}, "list_of_orders_from_another_structure_or_filling": [{"order": "spins opposed in all of the V–V pairs at 3.93 Å, 1/3 of the U–V pairs at 3.94 Å and none of the U–U pairs at 7.86 Å", "energy_meV_per_magnetic_atom": -23}, {"order": "spins opposed in all of the V–V pairs at 3.93 Å, 1/3 of the U–V pairs at 3.94 Å and all of the U–U pairs at 7.86 Å", "energy_meV_per_magnetic_atom": -23}, {"order": "parallel spins", "energy_meV_per_magnetic_atom": 0}, {"order": "U opposed to V (spins opposed in none of the V–V pairs at 3.93 Å, all of the U–V pairs at 3.94 Å and none of the U–U pairs at 7.86 Å)", "energy_meV_per_magnetic_atom": 121}]}, "ground_state": {"method": "r²SCAN+rVV10", "program": "dft", "energy_above_hull_meV_per_atom": 0}, "notes_on_the_results": {"notes": ["By their coarse meshes of k-points, the list's energies can be several meV off.", "The magnetic order is undecided, since an order that lay near or below parallel spins in rougher runs has no final run on this structure. The values are for the lowest that has one.", "This is the lowest state found from 15 collinear starts. The list's distances and energies, per U or V atom, are from rougher runs with fewer k-points, on the structure to which parallel spins first relaxed. With the two compared states relaxed and with the full k-points, the best other state lies 44 meV per U or V atom higher. The list leaves out further states, from +0.4 up. In the list, the state at +121 is a metal.", "Parallel spins gain 79 meV per U or V atom in another structure, to which an opposed order led. Much of that gain may come from another filling of the f orbitals, and not from the atoms' moves.", "Another order, which lay 23 meV per U or V atom below parallel spins in the rougher runs, has no final run on this state's structure. So their lead may be smaller.", "The list is from before parallel spins gained 79 meV per U or V atom, so its differences hold much of that gain, and aren't couplings of the spins."]}}